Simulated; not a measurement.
{"series": "Ions by the loss of H from MH3Br, in the gas", "what_changes": "the central atom, M", "about": "These values are gathered from the members' own records, and the series may have further members that aren't given here. A pair of members is compared in the methods that have both. The methods disagree on it if two put it in opposite orders, each by more than any stated margin, and it's otherwise too close to tell if one is within that margin. Signs are counted likewise. A percentage is null where the mean size is within the margin. Agreement between methods doesn't show that they're right.", "quantities": [{"quantity": "the threshold at 0 K of dissociative attachment, with the electron on what is lost, in eV", "methods_and_checks": ["A threshold is the least energy that an electron has to bring for the parts at rest, with no barrier or resonance calculated, and a negative one means that the step gives out energy. Single points in PySCF, in a triple-zeta basis with diffuse functions (quadruple zeta for CCSD(T)), on ωB97X-D3(BJ) structures, with a shared spin–orbit shift and, unless the value is vertical, zero-point energy. A member may never have been made. Each ion has the lowest form that any start reached. Other isomers weren't searched for, and may lie lower. Thresholds of attachment aren't checked against measurements."], "members": [{"member": "e⁻ + CH3Br → CH2Br + H⁻", "ωB97M-V": 3.5, "PBE0-D3(BJ)": 3.53, "r²SCAN-D4": 3.36, "B2GP-PLYP-D3(BJ)": 3.68, "CCSD(T)": 3.54}, {"member": "e⁻ + SiH3Br → SiH2Br + H⁻", "ωB97M-V": 3.11, "PBE0-D3(BJ)": 3.07, "r²SCAN-D4": 2.98, "B2GP-PLYP-D3(BJ)": 3.26, "CCSD(T)": 3.15}, {"member": "e⁻ + GeH3Br → GeH2Br + H⁻", "ωB97M-V": 2.69, "PBE0-D3(BJ)": 2.76, "r²SCAN-D4": 2.67, "B2GP-PLYP-D3(BJ)": 2.91, "CCSD(T)": 2.8}, {"member": "e⁻ + SnH3Br → SnH2Br + H⁻", "ωB97M-V": 2.36, "PBE0-D3(BJ)": 2.41, "r²SCAN-D4": 2.31, "B2GP-PLYP-D3(BJ)": 2.53, "CCSD(T)": 2.42}], "agreement": {"margin": 0.05, "all methods": {"on_each_member's_sign": {"agree": 4, "disagree": 0}, "on_each_pair's_order": {"agree": 6, "disagree": 0}}, "PBE0-D3(BJ) against ωB97M-V": {"on_each_member's_sign": {"agree": 4, "disagree": 0}, "on_each_pair's_order": {"agree": 6, "disagree": 0}, "mean_difference": 0.0275, "mean_absolute_difference_as_percent_of_the_mean_size": 1.6, "mean_absolute_difference_in_changes_between_members_as_percent_of_their_mean_size": 9.1}, "r²SCAN-D4 against ωB97M-V": {"on_each_member's_sign": {"agree": 4, "disagree": 0}, "on_each_pair's_order": {"agree": 6, "disagree": 0}, "mean_difference": -0.085, "mean_absolute_difference_as_percent_of_the_mean_size": 2.9, "mean_absolute_difference_in_changes_between_members_as_percent_of_their_mean_size": 11.5}, "B2GP-PLYP-D3(BJ) against ωB97M-V": {"on_each_member's_sign": {"agree": 4, "disagree": 0}, "on_each_pair's_order": {"agree": 6, "disagree": 0}, "mean_difference": 0.18, "mean_absolute_difference_as_percent_of_the_mean_size": 6.2, "mean_absolute_difference_in_changes_between_members_as_percent_of_their_mean_size": 5.7}, "CCSD(T) against ωB97M-V": {"on_each_member's_sign": {"agree": 4, "disagree": 0}, "on_each_pair's_order": {"agree": 6, "disagree": 0}, "mean_difference": 0.0625, "mean_absolute_difference_as_percent_of_the_mean_size": 2.1, "mean_absolute_difference_in_changes_between_members_as_percent_of_their_mean_size": 6.0}}}, {"quantity": "the threshold at 0 K of dissociative ionisation, in eV", "methods_and_checks": ["A threshold is the least energy that an electron has to bring for the parts at rest, with no barrier or resonance calculated, and a negative one means that the step gives out energy. Single points in PySCF, in a triple-zeta basis with diffuse functions (quadruple zeta for CCSD(T)), on ωB97X-D3(BJ) structures, with a shared spin–orbit shift and, unless the value is vertical, zero-point energy. A member may never have been made. Each ion has the lowest form that any start reached. Other isomers weren't searched for, and may lie lower. The check that follows covers only the members that are marked as within it. On 16 measured thresholds of dissociative ionisation (of halomethanes, three hydrides and three carbonyls), ωB97M-V is off by a mean of 0.25 eV (2.1%), which passes the limit of 3% that was set beforehand, as do its trends."], "members": [{"member": "e⁻ + CH3Br → CH2Br⁺ + H + 2 e⁻", "note": "It's within the check.", "ωB97M-V": 12.82, "PBE0-D3(BJ)": 12.83, "r²SCAN-D4": 12.83, "B2GP-PLYP-D3(BJ)": 12.76, "CCSD(T)": 12.82}, {"member": "e⁻ + SiH3Br → SiH2Br⁺ + H + 2 e⁻", "ωB97M-V": 11.56, "PBE0-D3(BJ)": 11.53, "r²SCAN-D4": 11.6, "B2GP-PLYP-D3(BJ)": 11.5, "CCSD(T)": 11.63}, {"member": "e⁻ + GeH3Br → GeH2Br⁺ + H + 2 e⁻", "ωB97M-V": 11.29, "PBE0-D3(BJ)": 11.24, "r²SCAN-D4": 11.33, "B2GP-PLYP-D3(BJ)": 11.23, "CCSD(T)": 11.38}, {"member": "e⁻ + SnH3Br → SnH2Br⁺ + H + 2 e⁻", "ωB97M-V": 10.83, "PBE0-D3(BJ)": 10.73, "r²SCAN-D4": 10.82, "B2GP-PLYP-D3(BJ)": 10.73, "CCSD(T)": 10.87}], "agreement": {"margin": 0.05, "all methods": {"on_each_member's_sign": {"agree": 4, "disagree": 0}, "on_each_pair's_order": {"agree": 6, "disagree": 0}}, "PBE0-D3(BJ) against ωB97M-V": {"on_each_member's_sign": {"agree": 4, "disagree": 0}, "on_each_pair's_order": {"agree": 6, "disagree": 0}, "mean_difference": -0.0425, "mean_absolute_difference_as_percent_of_the_mean_size": 0.4, "mean_absolute_difference_in_changes_between_members_as_percent_of_their_mean_size": 5.6}, "r²SCAN-D4 against ωB97M-V": {"on_each_member's_sign": {"agree": 4, "disagree": 0}, "on_each_pair's_order": {"agree": 6, "disagree": 0}, "mean_difference": 0.02, "mean_absolute_difference_as_percent_of_the_mean_size": 0.2, "mean_absolute_difference_in_changes_between_members_as_percent_of_their_mean_size": 2.9}, "B2GP-PLYP-D3(BJ) against ωB97M-V": {"on_each_member's_sign": {"agree": 4, "disagree": 0}, "on_each_pair's_order": {"agree": 6, "disagree": 0}, "mean_difference": -0.07, "mean_absolute_difference_as_percent_of_the_mean_size": 0.6, "mean_absolute_difference_in_changes_between_members_as_percent_of_their_mean_size": 1.9}, "CCSD(T) against ωB97M-V": {"on_each_member's_sign": {"agree": 4, "disagree": 0}, "on_each_pair's_order": {"agree": 6, "disagree": 0}, "mean_difference": 0.05, "mean_absolute_difference_as_percent_of_the_mean_size": 0.4, "mean_absolute_difference_in_changes_between_members_as_percent_of_their_mean_size": 4.8}}}, {"quantity": "the threshold at 0 K of dissociative attachment, with the electron on what remains, in eV", "methods_and_checks": ["A threshold is the least energy that an electron has to bring for the parts at rest, with no barrier or resonance calculated, and a negative one means that the step gives out energy. Single points in PySCF, in a triple-zeta basis with diffuse functions (quadruple zeta for CCSD(T)), on ωB97X-D3(BJ) structures, with a shared spin–orbit shift and, unless the value is vertical, zero-point energy. A member may never have been made. Each ion has the lowest form that any start reached. Other isomers weren't searched for, and may lie lower. Thresholds of attachment aren't checked against measurements."], "members": [{"member": "e⁻ + CH3Br → CH2Br⁻ + H", "ωB97M-V": 3.36, "PBE0-D3(BJ)": 3.38, "r²SCAN-D4": 3.34, "B2GP-PLYP-D3(BJ)": 3.39, "CCSD(T)": 3.36}, {"member": "e⁻ + SiH3Br → SiH2Br⁻ + H", "ωB97M-V": 1.8, "PBE0-D3(BJ)": 1.76, "r²SCAN-D4": 1.83, "B2GP-PLYP-D3(BJ)": 1.88, "CCSD(T)": 1.86}, {"member": "e⁻ + GeH3Br → GeH2Br⁻ + H", "ωB97M-V": 1.02, "PBE0-D3(BJ)": 1.01, "r²SCAN-D4": 1.03, "B2GP-PLYP-D3(BJ)": 1.08, "CCSD(T)": 1.1}, {"member": "e⁻ + SnH3Br → SnH2Br⁻ + H", "ωB97M-V": 0.52, "PBE0-D3(BJ)": 0.46, "r²SCAN-D4": 0.46, "B2GP-PLYP-D3(BJ)": 0.45, "CCSD(T)": 0.51}], "agreement": {"margin": 0.05, "all methods": {"on_each_member's_sign": {"agree": 4, "disagree": 0}, "on_each_pair's_order": {"agree": 6, "disagree": 0}}, "PBE0-D3(BJ) against ωB97M-V": {"on_each_member's_sign": {"agree": 4, "disagree": 0}, "on_each_pair's_order": {"agree": 6, "disagree": 0}, "mean_difference": -0.0225, "mean_absolute_difference_as_percent_of_the_mean_size": 1.9, "mean_absolute_difference_in_changes_between_members_as_percent_of_their_mean_size": 2.9}, "r²SCAN-D4 against ωB97M-V": {"on_each_member's_sign": {"agree": 4, "disagree": 0}, "on_each_pair's_order": {"agree": 6, "disagree": 0}, "mean_difference": -0.01, "mean_absolute_difference_as_percent_of_the_mean_size": 1.8, "mean_absolute_difference_in_changes_between_members_as_percent_of_their_mean_size": 3.2}, "B2GP-PLYP-D3(BJ) against ωB97M-V": {"on_each_member's_sign": {"agree": 4, "disagree": 0}, "on_each_pair's_order": {"agree": 6, "disagree": 0}, "mean_difference": 0.025, "mean_absolute_difference_as_percent_of_the_mean_size": 3.6, "mean_absolute_difference_in_changes_between_members_as_percent_of_their_mean_size": 5.2}, "CCSD(T) against ωB97M-V": {"on_each_member's_sign": {"agree": 4, "disagree": 0}, "on_each_pair's_order": {"agree": 6, "disagree": 0}, "mean_difference": 0.0325, "mean_absolute_difference_as_percent_of_the_mean_size": 2.2, "mean_absolute_difference_in_changes_between_members_as_percent_of_their_mean_size": 3.5}}}]}